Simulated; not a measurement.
{"formula": "KLaVS4", "space_group": "P-1", "property": "magnetic ground state among collinear orders", "method": {"name": "r²SCAN+rVV10", "program": "dft", "known_error": "On insulators without a U in our tests, it told rightly whether a magnet has a net moment or is an antiferromagnet in 124 of 135, missed measured ordered moments by 0.4 μB on average, and gave an order to 9 of 22 that really have none. Its competing phases and elements may have used any of our builds. Put on one zero, their energies agreed within 0.13 meV per atom in nine of ten, but about one magnetic run in fifty ended in another state."}, "notes": ["The moments are spins alone, and a site's is that within a sphere whose radius is about 0.4 of its atom's shortest bond."], "caution": "Some of these results are doubtful; see the notes after them.", "values": {"magnetic_order": "ferromagnetic", "kind_of_order_is_decided_in_this_method": false, "net_moment_μB_per_formula_unit": 1.0, "magnetisation_T": 0.064, "site_moments_μB": {"V": 0.83}, "list_of_orders": [{"order": "spins opposed in half of the V–V pairs at 5.23 Å, half at 6.01 Å and half at 6.28 Å", "energy_meV_per_magnetic_atom": -1.2}, {"order": "spins opposed in none of the V–V pairs at 5.23 Å, none at 6.01 Å and all at 6.28 Å", "energy_meV_per_magnetic_atom": -0.3}, {"order": "parallel spins", "energy_meV_per_magnetic_atom": 0}, {"order": "spins opposed in all of the V–V pairs at 5.23 Å, all at 6.01 Å and all at 6.28 Å", "energy_meV_per_magnetic_atom": 0.9}]}, "structure": {"cell": {"a": 6.604, "b": 6.74, "c": 8.598, "alpha": 72.06, "beta": 89.4, "gamma": 86.84}, "sites": [["K", "2i", 0.2476, 0.2711, 0.4344], ["La", "2i", 0.2252, 0.229, 0.9482], ["V", "2i", 0.2576, 0.778, 0.8102], ["S", "2i", 0.0044, 0.9921, 0.2358], ["S", "2i", 0.2344, 0.596, 0.0698], ["S", "2i", 0.2543, 0.5852, 0.6494], ["S", "2i", 0.4989, 0.0027, 0.219]], "relaxed_in": "r²SCAN+rVV10", "starting_structure": "a calculated one from the Alexandria database"}, "ground_state": {"method": "r²SCAN+rVV10", "program": "dft", "energy_above_hull_meV_per_atom": 68}, "notes_on_the_results": {"notes": ["By their coarse meshes of k-points, the list's energies can be several meV off.", "The crystal's relaxation began in space group P2_1/m with 14 atoms in the primitive cell, and didn't keep that symmetry.", "The magnetic order is undecided, since an order that lay near or below parallel spins in rougher runs has no final run on this structure. The values are for the lowest that has one.", "This is the lowest state found from 12 collinear starts. The list's distances and energies, per V, are from rougher runs with fewer k-points, on the structure to which parallel spins first relaxed. With the two compared states relaxed and with the full k-points, the best other state lies 2.7 meV per V higher. The list leaves out further states, from +1.4 up.", "Parallel spins gain 13.9 meV per V by a distortion that changes the crystal's symmetry, to which an opposed order led.", "Another order, which lay 0.3 meV per V below parallel spins in the rougher runs, has no final run on this state's structure. So their lead may be smaller.", "Calculated moments can open a gap as narrow as this crystal's in one that is really a metal, as r²SCAN's do in TaSe₂, though a real gap may also be wider."]}}